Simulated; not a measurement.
{"material": "amorphous Al₀.₇B₀.₃O₁.₂₉N₀.₁₄ on GaN", "family": "amorphous insulators on GaN and silicon carbide", "design": {"channel": "GaN", "host": "Al", "guest": "B", "share": 0.3, "nitrogen": 0.1}, "what": "one cell of amorphous Al₀.₇B₀.₃O₁.₂₉N₀.₁₄", "formula": "Al37B16N7O69", "method": "Quenched from the melt with the learned potential PET-MAD, which also gave the vibrations, and relaxed with its cell in r²SCAN (our DFT code). The gap with vibrations is from one snapshot, so its difference from the gap at rest is noisy. A gap is at Γ. It passes over one filled level for every 20 anions, and up to as many empty ones that are spread over fewer than ten atoms. The optical permittivity is from r²SCAN in VASP.", "check_against_measurements": {"summary": "Barriers for holes were compared with 18 photoemission values from three groups, mostly of simple oxides on GaN. A change of insulator within one group's values was 0.63 eV off, against 1.03 eV for predicting no change, but among the metal oxides alone it was hardly better than predicting no change. Barriers for electrons failed the same check (1.6 eV off, no better than no change), and oxynitrides, the interface's own dipole and the other properties are unchecked.", "properties": {"barrier for holes": {"bar": "missed, with an error in a change of 0.63 eV, where 0.5 was allowed and predicting no change gives 1.03", "least_change_taken_as_resolved": "0.65 eV"}}, "failed": {"barrier for electrons": "an error in a change of 1.63 eV, against a bar of 0.50 and 1.60 for predicting no change"}}, "known_limit": "Against 12 measured cases on GaN and SiC, ten of this method's conduction edges were within about 0.8 eV, as often high as low. MgO's was about 3 eV too low, and that of an oxide of Al and Ti 1.5 eV too high. So a change in the barrier for electrons between insulators was no better than predicting none.", "caveats": ["By our own rule, a cell is partly crystallised if its cations' strongest Bragg peak is over half a perfect crystal's. Glassy ones have 0.15 to 0.4 of it, and some lie between.", "The hybrid's gaps of these glasses can miss those of real films by about 2 eV either way. Silica's is 9.9 eV against a measured 8.9 (Afanas'ev and Stesmans, 2000), and MgO's barriers on GaN are 2.3 eV for holes and 0.1 for electrons, against a measured 1.2 and 2.8 (Supardan and colleagues, 2019)."], "quench_ps": 14.4, "partly_crystallised": false, "density_g_cm3": 2.464, "optical_permittivity_zz": 2.485, "gap_ev": {"r2scan": 4.237, "hse06": 5.286, "dielectric_dependent_pbe0": 7.545, "dielectric_dependent_pbe0_with_vibrations": 7.164}, "cations": {"Al": {"anions_around": 4.216, "median_bond_angstrom": 1.794}, "B": {"anions_around": 3.188, "median_bond_angstrom": 1.408}}, "largest_force_left_ev_angstrom": 0.035, "structure_from_learned_potential": {"lattice_angstrom": [[11.714, 0.0, 0.0], [0.0, 11.714, 0.0], [0.0, 0.0, 11.714]], "sites_fractional": [["Al", 0.5494, 0.2998, 0.5005], ["B", 0.7939, 0.5136, 0.8704], ["Al", 0.9408, 0.8253, 0.4001], ["O", 0.3595, 0.717, 0.1422], ["O", 0.4066, 0.9913, 0.7102], ["B", 0.0373, 0.1187, 0.1802], ["Al", 0.8261, 0.575, 0.4917], ["O", 0.7908, 0.4768, 0.1291], ["Al", 0.7798, 0.3263, 0.5955], ["O", 0.5564, 0.9816, 0.9108], ["O", 0.2929, 0.2815, 0.0999], ["Al", 0.399, 0.9806, 0.2479], ["O", 0.7416, 0.8174, 0.8711], ["O", 0.5092, 0.5652, 0.747], ["Al", 0.5365, 0.5109, 0.8917], ["O", 0.0853, 0.1425, 0.284], ["Al", 0.0482, 0.7124, 0.6226], ["O", 0.7593, 0.0385, 0.7601], ["O", 0.4458, 0.838, 0.2927], ["O", 0.723, 0.5403, 0.3684], ["O", 0.3258, 0.0786, 0.9354], ["N", 0.0406, 0.3909, 0.0801], ["B", 0.3378, 0.7986, 0.2377], ["Al", 0.4416, 0.7521, 0.0232], ["B", 0.0296, 0.9695, 0.5607], ["N", 0.1121, 0.0474, 0.5188], ["O", 0.2578, 0.5167, 0.0802], ["Al", 0.9333, 0.2982, 0.8072], ["O", 0.9208, 0.6248, 0.2541], ["B", 0.4519, 0.1501, 0.3329], ["O", 0.2942, 0.6703, 0.7513], ["O", 0.7226, 0.0265, 0.5037], ["Al", 0.2765, 0.6071, 0.207], ["O", 0.3169, 0.0882, 0.5106], ["O", 0.4995, 0.8103, 0.725], ["O", 0.6286, 0.8425, 0.4336], ["Al", 0.3812, 0.1473, 0.08], ["O", 0.4978, 0.2269, 0.6347], ["O", 0.6946, 0.2585, 0.4905], ["O", 0.4619, 0.0171, 0.1129], ["O", 0.432, 0.8585, 0.543], ["O", 0.0878, 0.072, 0.815], ["Al", 0.0064, 0.4627, 0.6035], ["Al", 0.1847, 0.7825, 0.4119], ["O", 0.8331, 0.2358, 0.7026], ["O", 0.3791, 0.8282, 0.9116], ["B", 0.7862, 0.1592, 0.7989], ["Al", 0.5865, 0.2777, 0.755], ["Al", 0.6517, 0.9738, 0.3583], ["B", 0.8609, 0.0344, 0.2652], ["Al", 0.5863, 0.5158, 0.6322], ["Al", 0.8957, 0.4178, 0.0511], ["B", 0.2287, 0.0145, 0.4886], ["O", 0.5113, 0.3547, 0.8604], ["O", 0.0949, 0.1435, 0.0817], ["B", 0.9859, 0.0626, 0.8683], ["O", 0.685, 0.5183, 0.8944], ["O", 0.1642, 0.6765, 0.5214], ["O", 0.9481, 0.6086, 0.5802], ["O", 0.8616, 0.4151, 0.8999], ["Al", 0.7142, 0.7625, 0.5239], ["O", 0.9124, 0.2001, 0.4544], ["O", 0.7321, 0.0124, 0.0158], ["Al", 0.1844, 0.3416, 0.7657], ["Al", 0.1437, 0.2803, 0.0525], ["O", 0.9024, 0.9547, 0.3422], ["O", 0.2841, 0.714, 0.321], ["O", 0.4691, 0.6358, 0.937], ["Al", 0.4146, 0.9666, 0.8707], ["Al", 0.359, 0.4152, 0.124], ["O", 0.4974, 0.2217, 0.0206], ["Al", 0.1075, 0.5282, 0.0703], ["Al", 0.7932, 0.9787, 0.6276], ["N", 0.6787, 0.6139, 0.5536], ["O", 0.6593, 0.9091, 0.2137], ["N", 0.5425, 0.4568, 0.4861], ["O", 0.3106, 0.5428, 0.4842], ["O", 0.9753, 0.7645, 0.7518], ["B", 0.2003, 0.5587, 0.5053], ["N", 0.8966, 0.1613, 0.8836], ["B", 0.0276, 0.6605, 0.2596], ["O", 0.3706, 0.4909, 0.2594], ["Al", 0.4892, 0.7862, 0.4252], ["Al", 0.4253, 0.5182, 0.3997], ["N", 0.9209, 0.0757, 0.1694], ["B", 0.4465, 0.883, 0.6536], ["B", 0.2286, 0.5777, 0.7517], ["O", 0.8351, 0.7316, 0.4393], ["O", 0.261, 0.4687, 0.7691], ["Al", 0.4312, 0.6989, 0.7994], ["O", 0.6828, 0.2046, 0.8369], ["Al", 0.5945, 0.9698, 0.0663], ["Al", 0.2127, 0.1377, 0.8537], ["O", 0.0336, 0.847, 0.528], ["Al", 0.7768, 0.5837, 0.2289], ["N", 0.038, 0.367, 0.7209], ["Al", 0.6997, 0.9562, 0.875], ["O", 0.6949, 0.7034, 0.1976], ["O", 0.8546, 0.6034, 0.818], ["O", 0.572, 0.8121, 0.0729], ["O", 0.1733, 0.2749, 0.9041], ["Al", 0.7787, 0.1488, 0.4354], ["O", 0.1182, 0.6079, 0.2058], ["O", 0.2454, 0.9126, 0.4377], ["Al", 0.0393, 0.1401, 0.4212], ["O", 0.9358, 0.002, 0.6144], ["O", 0.3658, 0.134, 0.2526], ["O", 0.953, 0.9716, 0.9312], ["O", 0.7694, 0.8296, 0.6444], ["O", 0.8668, 0.4297, 0.5381], ["B", 0.6443, 0.7991, 0.1685], ["O", 0.7539, 0.0835, 0.2997], ["O", 0.4732, 0.248, 0.3859], ["O", 0.4823, 0.4257, 0.0356], ["Al", 0.0083, 0.6404, 0.8369], ["O", 0.0482, 0.617, 0.9716], ["O", 0.2719, 0.2074, 0.728], ["Al", 0.873, 0.0614, 0.0211], ["O", 0.1093, 0.6026, 0.7285], ["B", 0.4995, 0.3244, 0.9757], ["O", 0.1241, 0.4736, 0.5125], ["O", 0.2794, 0.8973, 0.2088], ["Al", 0.824, 0.7573, 0.7712], ["O", 0.66, 0.3866, 0.6749], ["O", 0.0545, 0.7576, 0.3267], ["B", 0.6219, 0.5611, 0.4433], ["Al", 0.3709, 0.1329, 0.64], ["O", 0.5247, 0.6383, 0.3969], ["O", 0.5155, 0.0476, 0.347]]}, "structure_after_r2scan": {"lattice_angstrom": [[11.781, 0.095, -0.081], [0.095, 11.661, 0.089], [-0.081, 0.089, 11.645]], "sites_fractional": [["Al", 0.5478, 0.3011, 0.4997], ["B", 0.7922, 0.5101, 0.871], ["Al", 0.9393, 0.8244, 0.4007], ["O", 0.356, 0.7227, 0.1395], ["O", 0.4088, 0.994, 0.7088], ["B", 0.0402, 0.1187, 0.1832], ["Al", 0.8251, 0.5759, 0.4902], ["O", 0.7943, 0.4725, 0.1316], ["Al", 0.7777, 0.3267, 0.595], ["O", 0.5586, 0.983, 0.9094], ["O", 0.296, 0.2847, 0.0941], ["Al", 0.3986, 0.9834, 0.2455], ["O", 0.7437, 0.8169, 0.8745], ["O", 0.5102, 0.5673, 0.7469], ["Al", 0.5377, 0.5115, 0.8926], ["O", 0.085, 0.1432, 0.2892], ["Al", 0.0477, 0.7093, 0.6242], ["O", 0.7623, 0.038, 0.7602], ["O", 0.4431, 0.8398, 0.2904], ["O", 0.721, 0.54, 0.3684], ["O", 0.329, 0.0811, 0.9326], ["N", 0.0433, 0.3865, 0.0859], ["B", 0.3338, 0.8037, 0.2359], ["Al", 0.4428, 0.754, 0.0238], ["B", 0.0291, 0.9669, 0.5611], ["N", 0.1109, 0.0463, 0.5231], ["O", 0.2553, 0.5219, 0.0766], ["Al", 0.9346, 0.2977, 0.8082], ["O", 0.9232, 0.6123, 0.266], ["B", 0.4521, 0.1523, 0.3305], ["O", 0.2968, 0.6707, 0.7511], ["O", 0.7234, 0.0282, 0.5007], ["Al", 0.2747, 0.6118, 0.2041], ["O", 0.3131, 0.0877, 0.5094], ["O", 0.5022, 0.8112, 0.7259], ["O", 0.6271, 0.8453, 0.4319], ["Al", 0.3836, 0.1496, 0.076], ["O", 0.4958, 0.2287, 0.6346], ["O", 0.6926, 0.2593, 0.4904], ["O", 0.4636, 0.0179, 0.1113], ["O", 0.4339, 0.8622, 0.5422], ["O", 0.0885, 0.0685, 0.8164], ["Al", 0.0041, 0.4582, 0.5981], ["Al", 0.1819, 0.7806, 0.4138], ["O", 0.8346, 0.2356, 0.7026], ["O", 0.3809, 0.8308, 0.9094], ["B", 0.7889, 0.159, 0.7987], ["Al", 0.5865, 0.2779, 0.7551], ["Al", 0.6539, 0.9763, 0.3563], ["B", 0.8613, 0.0377, 0.2636], ["Al", 0.5862, 0.5174, 0.6322], ["Al", 0.8989, 0.414, 0.0543], ["B", 0.2261, 0.0126, 0.4901], ["O", 0.5126, 0.3554, 0.8602], ["O", 0.1017, 0.1396, 0.0865], ["B", 0.9888, 0.0595, 0.8716], ["O", 0.6849, 0.5148, 0.8979], ["O", 0.1637, 0.6712, 0.5223], ["O", 0.9499, 0.6059, 0.578], ["O", 0.8623, 0.4118, 0.9019], ["Al", 0.7129, 0.7638, 0.5236], ["O", 0.9104, 0.2021, 0.4534], ["O", 0.734, 0.0125, 0.0164], ["Al", 0.1832, 0.343, 0.7654], ["Al", 0.1458, 0.2768, 0.0531], ["O", 0.9001, 0.9538, 0.34], ["O", 0.2803, 0.7181, 0.3182], ["O", 0.4713, 0.637, 0.939], ["Al", 0.4173, 0.969, 0.8693], ["Al", 0.3583, 0.4192, 0.121], ["O", 0.5022, 0.2213, 0.0224], ["Al", 0.105, 0.5254, 0.0732], ["Al", 0.7929, 0.9787, 0.627], ["N", 0.6785, 0.6146, 0.5532], ["O", 0.6613, 0.9094, 0.2131], ["N", 0.5432, 0.4587, 0.4854], ["O", 0.3082, 0.5366, 0.4798], ["O", 0.9697, 0.76, 0.751], ["B", 0.1993, 0.5533, 0.5042], ["N", 0.8985, 0.1594, 0.8848], ["B", 0.027, 0.6544, 0.2651], ["O", 0.3722, 0.4949, 0.2556], ["Al", 0.4892, 0.7903, 0.4243], ["Al", 0.425, 0.5215, 0.3979], ["N", 0.9229, 0.0811, 0.1699], ["B", 0.449, 0.8857, 0.6532], ["B", 0.2309, 0.5789, 0.7542], ["O", 0.8332, 0.7336, 0.4406], ["O", 0.2623, 0.4678, 0.7707], ["Al", 0.4323, 0.701, 0.7997], ["O", 0.6852, 0.2038, 0.8364], ["Al", 0.5965, 0.9712, 0.0661], ["Al", 0.2117, 0.1364, 0.851], ["O", 0.0352, 0.8442, 0.5279], ["Al", 0.7795, 0.5792, 0.2308], ["N", 0.0366, 0.3679, 0.7212], ["Al", 0.7014, 0.9566, 0.8756], ["O", 0.7027, 0.7035, 0.197], ["O", 0.8495, 0.5994, 0.8148], ["O", 0.5728, 0.812, 0.0737], ["O", 0.1696, 0.2721, 0.9028], ["Al", 0.7779, 0.1522, 0.4321], ["O", 0.1172, 0.6058, 0.2076], ["O", 0.2421, 0.9096, 0.4408], ["Al", 0.0393, 0.1446, 0.426], ["O", 0.9344, 0.9975, 0.6127], ["O", 0.3663, 0.1374, 0.2493], ["O", 0.9571, 0.9693, 0.9373], ["O", 0.7648, 0.8303, 0.6452], ["O", 0.8643, 0.4288, 0.5363], ["B", 0.6482, 0.7988, 0.1685], ["O", 0.7537, 0.0875, 0.2958], ["O", 0.4719, 0.2494, 0.385], ["O", 0.4824, 0.4264, 0.0351], ["Al", 0.0034, 0.6335, 0.8363], ["O", 0.0332, 0.6098, 0.9754], ["O", 0.269, 0.2083, 0.725], ["Al", 0.8741, 0.0615, 0.0222], ["O", 0.1122, 0.6064, 0.7346], ["B", 0.501, 0.3247, 0.9762], ["O", 0.124, 0.4684, 0.5123], ["O", 0.2773, 0.9052, 0.2068], ["Al", 0.8205, 0.7557, 0.772], ["O", 0.6599, 0.3865, 0.6755], ["O", 0.0513, 0.7539, 0.3282], ["B", 0.6211, 0.5627, 0.443], ["Al", 0.3692, 0.1357, 0.6373], ["O", 0.5223, 0.6419, 0.3963], ["O", 0.5168, 0.0492, 0.3446]]}, "run_times": ["r²SCAN and HSE06 on the channel's crystal in our DFT code (4 atoms): 11 s on 16 vCPUs (Intel Xeon).", "melt, quench and vibrations of the glass with PET-MAD, 6 runs (129 atoms): 2,394 to 2,671 s each on 4 vCPUs (AMD EPYC).", "r²SCAN relaxation of the glass in our DFT code, 6 runs (129 atoms): 239 to 489 s each on 16 vCPUs (Intel Xeon).", "levels of the glass in our DFT code, once with HSE06 and twice with dielectric-dependent PBE0, 6 runs (129 atoms): 213 to 372 s each on 16 vCPUs (Intel Xeon).", "melt and quench of the insulator on the channel with PET-MAD, 10 runs (315 atoms): 773 to 2,703 s each on 16 vCPUs (AMD EPYC, Intel Xeon).", "r²SCAN relaxation of the stack in our DFT code, 10 runs (405 atoms): 386 to 675 s each on 16 vCPUs (AMD EPYC, Intel Xeon)."]}